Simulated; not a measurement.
{"formula": "Ba3HfV2O9", "space_group": "C2", "property": "effective masses", "method": {"name": "r²SCAN+U without spin–orbit coupling or phonons, as the bare bands' conductivity masses, averaged over each edge's carriers at 300 K", "program": "The DFT code and BoltzTraP2 26.3.1"}, "notes": ["A carrier's mass is the harmonic mean over directions.", "The distance to the next band is the least at one k-point, among the states within 0.1 eV of the edge.", "The moments are held in their order, which a real crystal may have lost at 300 K. Another order, even of nearly the same energy, can halve or double a heavy mass.", "Values are capped at 50 mₑ. A heavier mass is only rough, and the interpolation's noise can make it far too light.", "These masses can depend strongly on the U, and with the same U two codes differed by a quarter in one of our tests. Real carriers in such a crystal may hop as small polarons, which are left out.", "The remaining notes are on the crystal's structure and ground state.", "r²SCAN+U can choose the wrong magnetic order, or give one to a crystal that really has none.", "A U can give moments to a compound with one d electron that really has none, as it does the metal SrVO₃, and VO₂, whose ions really pair.", "With a U, an order of the d orbitals can distort a crystal far more than it really does."], "caution": "Some of these results are doubtful; see the notes after them.", "structure": {"cell": {"a": 9.93, "b": 5.694, "c": 7.002, "beta": 90.55}, "sites": [["Ba", "2a", 0, 0, 0], ["Ba", "4c", 0.1668, 0.4994, 0.328], ["Hf", "2b", 0, 0.998, 0.5], ["V", "4c", 0.1633, 0.49, 0.8342], ["O", "2a", 0, 0.5068, 0], ["O", "4c", 0.0836, 0.2579, 0.6727], ["O", "4c", 0.0883, 0.7419, 0.6778], ["O", "4c", 0.171, 0.9999, 0.3314], ["O", "4c", 0.2457, 0.2853, 0.9914]], "relaxed_in": "r²SCAN+U (U = 1 eV on V)", "starting_structure": "a calculated one from the Alexandria database"}, "values": {"electron_mass_mₑ": 1.9, "electron_masses_by_direction_mₑ": {"along b": 1.0, "at 20° from [101]": 1.6, "along [10−1]": "over 50"}, "electron_density_of_states_mass_mₑ": 3.7, "effective_density_of_conduction_states_at_300_K_per_cm3": 1.8e+20, "distance_to_the_next_conduction_band_of_its_spin_eV": 0.04, "hole_mass_mₑ": 6.0, "hole_masses_by_direction_mₑ": {"at 4° from [10−1]": 3.0, "along b": 11, "at 16° from [101]": 14}, "hole_density_of_states_mass_mₑ": 7.3, "effective_density_of_valence_states_at_300_K_per_cm3": 5e+20, "distance_to_the_next_valence_band_of_its_spin_eV": 0.0}, "ground_state": {"method": "r²SCAN+U", "program": "dft", "energy_above_hull_meV_per_atom": 50, "magnetic_order": "antiferromagnetic"}, "notes_on_the_results": {"notes": ["Electrons: 1.02 mₑ along b, 1.56 at 20° from [101] and 940 along [10−1], with a harmonic mean of 1.85. Their density-of-states mass, with all bands and valleys, is 3.69 mₑ. At the edge's own wavevector, the next band of its spin lies 0.06 eV higher. Among the states within 0.1 eV of the edge, that vertical distance falls to about 0.04 eV.", "The gap of these bands, 1.15 eV, is well under HSE06's, 2.58, but HSE06 can overstate the gaps of such compounds, so either may be the nearer.", "The magnetic cell is twice as large as the crystal's primitive cell. That folds the bands, so the next band can be the same one, brought from another wavevector.", "The remaining notes are on the crystal's structure and ground state.", "The crystal's relaxation began in space group P-3m1 with 15 atoms in the primitive cell, and didn't keep that symmetry.", "The lowest calculated mixture of competing phases rests on the fitted energy of V, with which that metal's compounds are usually off by 0.1 eV for each of its atoms, and seldom by over 0.3. Alloys and other metal-rich compounds of V are left out in r²SCAN+U, and one of them might lower the mixture."], "on_the_method": {"known_error": "We have no test on magnets or on bands as narrow as its holes', whose masses depend strongly on the functional and the U, and whose real carriers often hop as small polarons."}}, "run_times": {"this_property": ["r²SCAN+U single point with band energies, 6 runs (30 atoms, 128 k-points, spin-polarised): from 89 s (bands at 1 k-point) to 6.4 min (bands at 320 k-points) on 16 vCPUs (AMD EPYC), summing to 24 min.", "BoltzTraP2, band interpolation and Boltzmann transport (30 atoms, 12 bands, 538 irreducible k-points): 5 s on 4 vCPUs (Intel Xeon).", "Together these used 6.3 vCPU-hours."]}}